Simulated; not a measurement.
{"formula": "Cu6TaVTe8", "space_group": "P-4m2", "property": "electronic permittivity and Born charges", "method": {"name": "HSE06 perturbation theory, with the ions held, on the structure from r²SCAN+rVV10", "program": "dft", "known_error": "In our tests of HSE06 on 19 crystals without moments, the electronic permittivity was typically 2% from the measured one, and at worst 35% too low."}, "notes": ["The indices and the reflectance, at normal incidence, hold well below the gap and above the vibrations, and the polarisability is by Clausius and Mossotti's relation. A single permittivity is a mean over directions, and the single index and the reflectance follow from the mean electronic permittivity. The principal indices are listed lowest first, and the birefringence is their spread.", "Tensors have x along a and y in the plane of a and b, and a Born tensor is that of the atom at its site's listed position, with a row for each direction of the field. An element's sites are numbered in the structure's order.", "The structure's stability wasn't tested in HSE06.", "The values leave out spin–orbit coupling.", "The remaining notes are on the crystal's structure and ground state.", "r²SCAN+rVV10 puts Cu's and Ag's filled d levels too high, so such a compound's gap is typically 0.6 to 1.1 eV too narrow, and can close."], "caution": "Some of these results are doubtful; see the notes after them.", "structure": {"cell": {"a": 8.306, "c": 5.872}, "sites": [["Cu", "1a", 0, 0, 0], ["Cu", "1b", 0.5, 0.5, 0], ["Cu", "4i", 0.2504, 0.2504, 0.5], ["Ta", "1c", 0.5, 0.5, 0.5], ["V", "1d", 0, 0, 0.5], ["Te", "4j", 0.2516, 0, 0.2486], ["Te", "4k", 0.239, 0.5, 0.2387]], "relaxed_in": "r²SCAN+rVV10", "starting_structure": "a guess, made by putting other elements into another crystal's structure, and relaxing or resizing it with learned potentials"}, "values": {"electronic_permittivity": 8.6, "refractive_index": 2.93, "principal_refractive_indices": [2.931, 2.931, 2.934], "birefringence": 0.003, "reflectance_below_the_gap": 0.241, "electronic_polarisability_Å3_per_formula_unit": 69.3, "electronic_permittivity_tensor": [[8.59, 0, 0], [0, 8.59, 0], [0, 0, 8.61]], "born_charges_e": [{"site": "Cu1", "mean": 0.14, "tensor": [[0.07, 0, 0], [0, 0.07, 0], [0, 0, 0.3]]}, {"site": "Cu2", "mean": 0.23, "tensor": [[0.2, 0, 0], [0, 0.2, 0], [0, 0, 0.28]]}, {"site": "Cu3", "mean": 0.18, "tensor": [[0.21, 0.08, 0.08], [0.08, 0.21, -0.08], [0.07, -0.07, 0.13]]}, {"site": "Ta", "mean": 1.54}, {"site": "V", "mean": 0.97, "tensor": [[0.97, 0, 0], [0, 0.97, 0], [0, 0, 0.95]]}, {"site": "Te1", "mean": -0.37, "tensor": [[-1.1, 0, 1.01], [0, 0.36, 0], [1.05, 0, -0.36]]}, {"site": "Te2", "mean": -0.54, "tensor": [[-1.13, 0, -0.88], [0, 0.06, 0], [-0.86, 0, -0.53]]}]}, "ground_state": {"method": "r²SCAN+rVV10", "program": "dft", "energy_above_hull_meV_per_atom": 0, "magnetic_order": "none"}, "notes_on_the_results": {"notes": ["Where the gap without exact exchange is narrow or closed, as it is here, HSE06's electronic permittivity can be far off."]}, "run_times": {"this_property": ["HSE06 single point (16 atoms, 24 k-points): 56 s on 16 vCPUs (Intel Xeon).", "HSE06 DFPT permittivity and Born charges with their ground state (16 atoms, 24 k-points, further k-points of its own for the field's response): 3.7 min on 32 vCPUs (Intel Xeon).", "Together these used 2.2 vCPU-hours."]}}